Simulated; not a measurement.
{"material": "amorphous Si₄₉Al₃₄Ca₁₇ oxide", "nominal_atomic_percent": {"Al": 12.78, "Ca": 6.39, "O": 62.41, "Si": 18.42}, "how_its_cells_were_made": "The learned potential PET-MAD-S 1.6 cooled 6 melts of about 97 atoms (starting temperature 3800 to 4400 K) at 84 to 96 K/ps, with its pressure corrected to DFT's, to 45% of their starting temperature, and then to 300 K in a few ps. VASP, in r²SCAN+rVV10 without spin, then relaxed each glass's atoms and volume at 0 K. Springs kept the hot anions from pairing. So fast a quench leaves more disorder than a real glass has, and the composition may really crystallise or unmix.", "cells": 6, "density": {"method": "The volume that VASP's r²SCAN+rVV10 gave after the learned potential's quench.", "known_error": "It was 4% from the measured density (root mean square) in 45 oxide glasses and dense films.", "g_per_cm3": 2.63}, "thermal_conductivity": {"method": "Calculated by the harmonic theory of Allen and Feldman, in r²SCAN+rVV10 without spin, by our plane-wave PAW DFT code. That relaxed each cell's atoms again at its volume, to 0.003 eV/Å, and found its force constants by perturbation theory, at 500 eV and Γ. They were interpolated to 4×4×4 wavevectors, with the long-ranged forces of the Born charges. A mode's diffusivity sums its couplings to the others by the heat flux, and we gave that sum's delta function a Gaussian's standard deviation of 1.4 to 1.5 meV, which is four spacings of the lower half of the modes. The modes have Bose–Einstein statistics, and the structure is frozen at every temperature. Anharmonicity, the long free paths of sound waves, any electrons' heat and a film's interfaces are left out.", "known_error": "It usually reads low, and it failed its check on films. For about 55 bulk oxide glasses at room temperature, it gave a median 0.8 of the measured value, and 0.65 to 1.1 for eight in ten. About a quarter of those were measured as diffusivities, which we multiplied by our own heat capacities. For 19 oxide and nitride films the median was 0.8 too, but that range was 0.5 to 1.6, and it predicted the changes between one laboratory's films no better than assuming none. In–Zn and In–Ga–Zn oxides read 0.45 to 0.75, and no oxide of Hf or Zr could be checked. Other temperatures are nearly unchecked, and the cold values can be much lower still, as Si₃N₄'s was at 100 K.", "numerical_tests": "In tests on three to fourteen oxide cells each, other k-points, a higher cutoff or HSE06 moved the value at 300 K by under 2%. Twice the atoms moved Al₂O₃'s by 2%, and SiO₂'s by −1 ± 8%. VASP's force constants, with our own sum, agreed within 3% in two cells.", "cautions": ["Some of these results are doubtful; see the notes after them."], "at_300_k_w_per_m_k": 0.949, "its_standard_error_over_the_cells": 0.02, "by_cell_at_300_k_w_per_m_k": {"1": 0.985, "2": 0.959, "3": 0.859, "4": 0.99, "5": 0.93, "6": 0.971}, "thermal_diffusivity_at_300_k_mm2_per_s": 0.483, "by_temperature_w_per_m_k": {"100 K": 0.465, "150 K": 0.656, "200 K": 0.787, "250 K": 0.881, "300 K": 0.949, "400 K": 1.04, "500 K": 1.1, "600 K": 1.13}, "notes_on_the_results": {"cautions": ["In cell 6, some interpolated modes away from Γ are imaginary, and are left out."]}}, "minimum_thermal_conductivity": {"method": "Cahill and Pohl's formula, for comparison, with the speeds of sound from Voigt's averages of VASP's r²SCAN+rVV10 elastic constants. For those a learned potential proposed how the ions follow a strain.", "known_error": "For about 75 oxides and nitrides, the value at 300 K was a median 1.0 times the measured one, and 0.7 to 1.6 for eight in ten. Such cells' Young's moduli average about a fifth under the measured ones, so the speeds are probably a tenth low.", "longitudinal_and_transverse_speeds_km_per_s": [6.09, 3.57], "at_300_k_w_per_m_k": 1.1, "at_high_temperature_w_per_m_k": 1.3}, "thermodynamics": {"method": "Our harmonic sums over the same r²SCAN+rVV10 modes of our DFT code, at constant volume.", "known_error": "They weren't checked against measurements. They leave out anharmonicity, expansion, the glass transition and the configurational entropy.", "heat_capacity_j_per_g_k": {"100 K": 0.27, "150 K": 0.426, "200 K": 0.555, "250 K": 0.66, "300 K": 0.747, "400 K": 0.874, "500 K": 0.957, "600 K": 1.01}, "vibrational_entropy_at_300_k_j_per_k_and_mole_of_atoms": 15.1, "zero_point_energy_mev_per_atom": 94.4}, "vibrations": {"method": "Our sums over the same harmonic r²SCAN+rVV10 modes and Allen–Feldman diffusivities of our DFT code, with the cells pooled. A participation ratio is 1 where all atoms share a mode's energy equally.", "known_error": "They weren't checked against measurements. In four cells of various glasses, VASP's wavenumbers agreed within about 5 cm⁻¹ (root mean square). So small a cell describes the lowest band poorly, and overstates a localised mode's participation ratio.", "columns": ["per cent of the modes", "their mean diffusivity in mm²/s", "per cent of the conductivity at 300 K", "their mean participation ratio at Γ", "per cent of the infrared intensity at Γ, by the Born charges of every cell"], "by_wavenumber_per_cm": {"0 to 100": [5.5, 0.882, 15.5, 0.33, 0.5], "100 to 200": [13.6, 0.673, 28.6, 0.43, 1.8], "200 to 300": [14.0, 0.545, 22.1, 0.46, 3.7], "300 to 400": [13.4, 0.441, 15.4, 0.48, 6.0], "400 to 500": [11.5, 0.319, 8.3, 0.45, 10.4], "500 to 600": [6.7, 0.251, 3.2, 0.33, 5.8], "600 to 700": [7.1, 0.277, 3.0, 0.31, 6.8], "700 to 800": [6.5, 0.201, 1.6, 0.26, 7.4], "800 to 900": [4.3, 0.095, 0.4, 0.12, 9.6], "900 to 1000": [6.2, 0.146, 0.6, 0.13, 21.3], "1000 to 1100": [7.2, 0.197, 0.8, 0.17, 17.2], "1100 to 1200": [3.9, 0.212, 0.3, 0.1, 8.5], "1200 to 1300": [0.3, 0.202, 0.0, 0.04, 1.1]}}, "dielectric_response": {"method": "Perturbation theory in r²SCAN+rVV10 by our DFT code, on a shifted 2×2×2 mesh, with the ions' part from the harmonic modes at Γ. One soft mode can dominate that part in a cell, so these are medians over every cell.", "known_error": "These weren't themselves checked against measurements. In 356 oxide cells both constants were a median 2% above those of a method in VASP, whose static constant erred by about 25% against measured oxides. That one was 1.6 to 1.8 times too high for five of nine films with much La or Zr, and only 0.4 to 0.6 of the four highest measured constants, those of Nb₂O₅, SrTa₂O₆, LaLuO₃ and a bismuth borate.", "electronic_dielectric_constant": 2.49, "static_dielectric_constant": 6.4, "mean_born_charges_e": {"Al": 2.66, "Ca": 2.35, "O": -1.71, "Si": 3.13}}, "run_times": ["r²SCAN+rVV10 relaxation, perturbation theory with a field and Allen–Feldman sums in our DFT code, 6 runs (96 to 103 atoms): 324 to 497 s each on 16 vCPUs (AMD EPYC)."]}